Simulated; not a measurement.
{"formula": "K2CrCl3F", "space_group": "Immm", "property": "electric field gradients and quadrupole couplings", "method": {"name": "r²SCAN+U (U = 1 eV on Cr)", "program": "dft", "known_error": "In our tests on 74 crystals, none a known magnet or with a U, 83 quadrupole couplings lay typically 10% from the measured ones, but small ones can be far off, and in four salts with nearly degenerate d orbitals Fe's Mössbauer splittings were mostly 1.6 to 3 times too large."}, "notes": ["The gradients are for atoms at rest. Vzz is the tensor's principal value of largest size. A coupling is the size of eQVzz/h, for the isotope's tabulated quadrupole moment Q (Stone, IAEA, INDC(NDS)-0833, 2021). A site's number counts its element's sites in the structure's order.", "The gradients are those of the magnetic state, whose order, uneven filling of the orbitals or slight distortion can give a site a gradient or an asymmetry that the structure's symmetry forbids. Where it makes a site's atoms differ, the largest is given. An NQR line leaves out the hyperfine field of that order, which would split it.", "The remaining notes are on the crystal's structure and ground state.", "In our tests on five chlorides and bromides, the gap in r²SCAN with a U was up to 1.5 eV too narrow. We have tested no fluoride, whose gap may be several eV too narrow.", "r²SCAN+U can choose the wrong magnetic order, or give one to a crystal that really has none."], "caution": "The crystal's structure or ground state is in some doubt; see the notes after the results.", "structure": {"cell": {"a": 3.985, "b": 5.074, "c": 16.335}, "sites": [["K", "4i", 0, 0, 0.3515], ["Cr", "2a", 0, 0, 0], ["Cl", "2d", 0.5, 0, 0.5], ["Cl", "4i", 0, 0, 0.16], ["F", "2b", 0, 0.5, 0.5]], "relaxed_in": "r²SCAN+U (U = 1 eV on Cr)", "starting_structure": "a calculated one from the Alexandria database"}, "values": {"sites": {"K": {"Vzz_1e21_V_per_m2": 0.75, "asymmetry": 0.14, "isotope": "39K", "quadrupole_coupling_size_MHz": 1.1, "highest_NQR_line_MHz": 0.55}, "Cr": {"Vzz_1e21_V_per_m2": 8.57, "asymmetry": 0.01, "isotope": "53Cr", "quadrupole_coupling_size_MHz": 31.1, "highest_NQR_line_MHz": 15.5}, "Cl1": {"Vzz_1e21_V_per_m2": 8.13, "asymmetry": 0.2, "Vzz_axis": "along b (towards a neighbouring Cr)", "isotope": "35Cl", "quadrupole_coupling_size_MHz": 16.1, "highest_NQR_line_MHz": 8.09}, "Cl2": {"Vzz_1e21_V_per_m2": 4.41, "asymmetry": 0.66, "Vzz_axis": "along c (towards a neighbouring Cr)", "isotope": "35Cl", "quadrupole_coupling_size_MHz": 8.72, "highest_NQR_line_MHz": 4.66}, "F": {"Vzz_1e21_V_per_m2": 11.5, "asymmetry": 0.03}}}, "ground_state": {"method": "r²SCAN+U", "program": "dft", "energy_above_hull_meV_per_atom": 5, "magnetic_order": "antiferromagnetic"}, "notes_on_the_results": {"notes": ["By Löwdin's projections, Cl1's p orbital along the axis of Vzz holds 1.81 electrons, and the two across it 1.94 each on average; Cl2's p orbital along the axis of Vzz holds 1.87 electrons, and the two across it 1.94 each on average. These counts move charge from anions to cations, so they compare only between sites with like neighbours, and to about 0.03 electron. In our tests an imbalance of under 0.2 electron followed the gradient poorly.", "The remaining notes are on the crystal's structure and ground state.", "The lowest calculated mixture of competing phases rests on the fitted energy of Cr, with which that metal's compounds are usually off by 0.1 eV for each of its atoms, and seldom by over 0.3. Alloys and other metal-rich compounds of Cr are left out in r²SCAN+U, and one of them might lower the mixture.", "The electrons with a U may settle in several states, and this is the lowest that a search found in this cell."]}, "run_times": {"this_property": ["r²SCAN+U single point with electric field gradients (14 atoms, 144 k-points, spin-polarised): 24 s on 16 vCPUs (Intel Xeon).", "r²SCAN+U single point (14 atoms, 144 k-points, spin-polarised): 60 s on 16 vCPUs (Intel Xeon).", "Together these used 22 vCPU-minutes."]}}